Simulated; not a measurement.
{"formula": "NiPd6Pt", "space_group": "P4/mmm", "property": "Bader charges", "method": {"name": "r²SCAN, with Bader's analysis of the density", "program": "our DFT code", "known_error": "In our tests on over 100 crystals, our DFT code's and VASP's mean charges of an element differed by 0.01 e in the median, and by about 0.3 e at most, in perchlorates, where our DFT code's match a calculation with all the electrons."}, "notes": ["Sites are numbered by element in the order of the structure's list, and are given only where an element's atoms differ by 0.05 e or more.", "A Bader charge is not an oxidation state: in a salt it's usually smaller, and in an alloy it also counts how the atoms share the space.", "Our own script averages the atoms' charges, and gives any maximum of the density on a bond between two like atoms of a non-metal or metalloid to those atoms.", "Electrons between the atoms, as in an electride, count as an atom's unless the density has a maximum there.", "The values leave out spin–orbit coupling.", "The remaining notes are on the crystal's structure and ground state.", "r²SCAN can give a metal moments that are too large, or that the real one lacks, and can choose the wrong order."], "structure": {"cell": {"a": 3.874, "c": 7.746}, "sites": [["Ni", "1a", 0, 0, 0], ["Pd", "1c", 0.5, 0.5, 0], ["Pd", "1d", 0.5, 0.5, 0.5], ["Pd", "4i", 0, 0.5, 0.2416], ["Pt", "1b", 0, 0, 0.5]], "relaxed_in": "r²SCAN", "starting_structure": "a calculated one from the Alexandria database"}, "values": {"mean_charges_e": {"Ni": 0.38, "Pd": -0.02, "Pt": -0.23}, "charges_of_unlike_sites_e": {"Pd1": -0.08, "Pd2": 0.05, "Pd3": -0.03}, "mean_basin_volumes_Å3": {"Ni": 11.1, "Pd": 14.7, "Pt": 16.9}}, "ground_state": {"method": "r²SCAN", "program": "our DFT code", "energy_above_hull_meV_per_atom": 37, "magnetic_order": "ferromagnetic"}, "run_times": {"this_property": ["Our DFT code, r²SCAN single point with Bader charges (8 atoms, 800 k-points, spin-polarised): 1.9 min on 4 vCPUs (Intel Xeon)."]}}